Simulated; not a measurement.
{"formula": "ZnCr2Se4", "space_group": "Fd-3m", "property": "relaxed structure and ground state", "method": {"name": "RPBE", "program": "dft", "in_general": "The crystal is relaxed with density functional theory in a plane-wave PAW code, using RPBE, a GGA functional, with spin. DFT starts from a learned potential's guess (PET-MAD or PET-OMat) where that lies near the starting structure, and from the starting structure too where the guess goes far. A few collinear magnetic orders are tried wherever a moment survives, and the relaxation keeps the starting symmetry unless such an order lowers it. All this is at 0 K, for perfectly ordered crystals, without zero-point energy, spin–orbit coupling, a Hubbard U or long-range dispersion forces."}, "values": {"volume_Å3_per_atom": 21.98, "density_g_per_cm3": 5.24, "formation_energy_eV_per_atom": -0.571, "band_gap_eV": 0.31, "least_direct_gap_eV": 0.42, "magnetic_order": "ferromagnetic", "net_spin_moment_μB_per_formula_unit": 6.0, "largest_atomic_spin_moment_μB": 2.89}, "structure": {"origin_choice": 2, "cell": {"a": 10.717}, "sites": [["Zn", "8a", 0.125, 0.125, 0.125], ["Cr", "16d", 0.5, 0.5, 0.5], ["Se", "32e", 0.2607, 0.2607, 0.2607]], "relaxed_in": "RPBE", "starting_structure": "a calculated one from the Materials Project", "before_relaxation": {"space_group": "Fd-3m", "origin_choice": 2, "cell": {"a": 10.542}, "sites": [["Zn", "8a", 0.125, 0.125, 0.125], ["Cr", "16d", 0.5, 0.5, 0.5], ["Se", "32e", 0.2596, 0.2596, 0.2596]]}}, "notes_on_the_results": {"notes": ["Relaxed ZnCr₂Se₄: space group Fd-3m, 14 atoms in the primitive cell, 21.98 Å³ per atom, 5.24 g/cm³", "Neighbours: Zn has 4 Se at 2.52 Å [ZnSe₄ tetrahedron]. Cr has 6 Se at 2.57 Å [CrSe₆ octahedron, angles 85 to 95°]. Se has 1 Zn at 2.52 Å and 3 Cr at 2.57 Å. The shortest Cr–Cr distance is 3.79 Å.", "Formation energy: −0.571 eV per atom, from hcp Zn (space group P6_3/mmc), antiferromagnetic bcc Cr (space group Im-3m) and trigonal Se (space group P3_121).", "Magnetism: ferromagnetic, with a net moment of 6.00 μB per formula unit (μ₀M = 0.454 T). The moments within atomic spheres, whose radii are about 0.4 of each atom's shortest bond and so grow with it, are Cr 2.89, Se −0.09 μB.", "This is the lowest state found from six collinear starts. On the structure relaxed from parallel spins, rougher runs with fewer k-points give the states these energies in meV per Cr, by the share of Cr–Cr pairs that are opposed: parallel, 0; 1/4 at 3.79 Å and half at 6.56 Å, +9.9; 1/3 at 3.79 Å and 2/3 at 6.56 Å, +11.7; 2/3 at 3.79 Å and 1/3 at 6.56 Å, +34. With each relaxed and with the full k-points, the best other state lies 8.5 meV per Cr higher. The gap depends on that small lead: on the k-points of the final runs in RPBE, the opposed order at +8.5 meV per Cr has a gap about 0.5 eV wider than this one's. The list leaves out further states, from +44 up.", "Band gap (RPBE): 0.31 eV, from the top of the valence bands at a point near k = (0.29, 0.29, 0) in the majority spin to the bottom of the conduction bands at Γ in the other. At their nearest, the two edges' k-points lie 0.24 Å⁻¹ apart. The least direct gap within one spin is 0.42 eV, at Γ. Here k is in the reciprocal axes of the conventional cell."]}, "run_times": {"this_calculation": ["RPBE single point, 9 runs: from 6 s (14 atoms, 4×4×4 k-mesh, light settings) to 16 s (28 atoms, 32 k-points, spin-polarised, light settings) on 4 vCPUs, summing to 1.7 min.", "RPBE single point (28 atoms, 64 k-points, spin-polarised): 16 s on 16 vCPUs (Intel Xeon).", "RPBE relaxation (14 atoms, 4×4×4 k-mesh, spin-polarised, 5 steps): 17 s on 4 vCPUs (Intel Xeon).", "RPBE relaxation (28 atoms, 32 k-points, spin-polarised, 4 steps): 20 s on 16 vCPUs (AMD EPYC).", "RPBE single point with band energies, 2 runs (14 atoms, 128 k-points, spin-polarised): 15 s (bands at 9 k-points) and 25 s (bands at 33 k-points) on 4 vCPUs (Intel Xeon).", "Together these used 20 vCPU-minutes."]}}